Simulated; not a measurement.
{"formula": "Y4BCl5", "space_group": "C2/m", "property": "band gap", "method": {"name": "HSE06, without phonons or spin–orbit coupling", "program": "dft", "known_error": "In our tests HSE06 closed several narrow gaps, of up to 0.3 eV, and an optical one of 0.75 eV. A zero can also be false where the real crystal has a lower symmetry."}, "notes": ["The calculation keeps the crystal's symmetry, so it could miss a gap that needs orbitals or charges to order, or atoms to pair."], "values": {"band_gap_eV": 0.0}, "structure": {"cell": {"a": 16.946, "b": 3.802, "c": 7.719, "beta": 104.39}, "sites": [["Y", "4i", 0.1505, 0, 0.0861], ["Y", "4i", 0.5007, 0, 0.221], ["B", "2a", 0, 0, 0], ["Cl", "2c", 0, 0, 0.5], ["Cl", "4i", 0.3284, 0, 0.1618], ["Cl", "4i", 0.3305, 0, 0.6555]], "relaxed_in": "r²SCAN+rVV10", "starting_structure": "a calculated one from the Open Quantum Materials Database"}, "ground_state": {"method": "r²SCAN+rVV10", "program": "dft", "energy_above_hull_meV_per_atom": 10, "band_gap_eV": 0.0, "magnetic_order": "none"}, "run_times": {"this_property": ["HSE06 single point with band energies (10 atoms, 80 k-points, bands at 10 k-points): 26 s on 16 vCPUs (Intel Xeon 6975P-C)."]}}